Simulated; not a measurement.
{"step": "Ir(CH3C(O)CC(CH3)O)(CO)2* → Ir(CO)2* + CH3C(O)CC(CH3)O*", "face": "Ir(211)", "about": "Part of a network of reactions for the thermal atomic layer deposition of Ir on itself. The slab was cut from the crystal at rev-vdW-DF2's lattice (a = 3.859 Å), and is 8.5 Å thick, with its lowest 50% of atoms held. It has (111) terraces three atoms wide, between (100) steps. In rev-vdW-DF2's tests of this slab with Cl, CO and an adatom, a finer k-mesh than the energies' moved an energy of adsorption by up to 0.008 eV (0.4%), a wider cell (where the site was the same) by 0.009 eV (0.5%), and more held layers by 0.02 eV (1.2%), where the percentages are of those energies' mean size.", "method": "Plane-wave PAW DFT in our DFT code. rev-vdW-DF2 made the structures and vibrations, from starts that learned potentials proposed, and r²SCAN+rVV10, optB88-vdW and RPBE are single points on those structures. optB88-vdW is close kin to rev-vdW-DF2, so their agreement shows little, and RPBE has no dispersion, so it binds large fragments too weakly. A star marks what is adsorbed. Each fragment is alone in its cell on a clean face, where a film that grows is crowded and rough. Energies are electronic, with no zero-point energy unless they say so. The slab is Ir120, with its lowest 60 atoms held, in a cell of 1.82 nm² by 27.5 Å, with a dipole correction. Its k-mesh is 2×2 shifted for structures and 2×2 shifted for energies, which are extrapolated from a Gaussian smearing of 0.2 eV. Each energy had a search for lower electronic states. rev-vdW-DF2's also tested for a magnet, and the other methods have spin only where it found one. Wavenumbers are with the slab held still, so by the reduced mass the stretch of a bond to one of its atoms is too low, by up to about half where that atom is much the lighter. Reactants and products are each at their lowest found, and apart, from runs that aren't among those timed here. Atoms count as bonded within 1.22 times the sum of their covalent radii plus 0.1 Å, and hollows of different stacking aren't told apart.", "search": "The learned potential PET-MAD began 32 scans, and refined the lowest, which it also tried at 24 other places. Another learned potential climbed from 32 copies of the lowest tops. DFT tried 2 of the lowest paths, and a lower one may exist. Moves between sites and conformers are taken to be faster than the step. One calculator jumped between all these structures, which is the likely cause of any warning on its trajectory's energy.", "known_errors": ["Against 15 barriers of small molecules on Ru, Rh, Ir and NiAl, derived from measurements (three are those of functionals that match molecular beams, one of them RPBE), the mean absolute error was 0.41 eV (46% of the mean size) in rev-vdW-DF2, 0.50 (55%) in r²SCAN+rVV10, 0.35 (39%) in optB88-vdW and 0.16 (18%) in RPBE. On average rev-vdW-DF2 put the 7 from the gas 0.56 eV (77%) too low, the 5 splittings on the surface 0.29 eV (31%) too low and the 3 recombinations 0.28 eV (22%) too high. In rev-vdW-DF2, 29 differences between them of over 0.2 eV (0.87 on average) were 58% off, and 86% had the right sign. So rev-vdW-DF2 missed our pass mark (0.2 eV and 25%, with differences under 50% off and 85% right in sign). RPBE met it. Trends between faces are barely tested. No measured case had a halogen, a precursor or a large ligand, or was on Mo or a silicide.", "In all 26 whole reactions that were checked against tabulated enthalpies (of metal halides, carbonyls and RuO₄), all four methods put the way from the gaseous precursor to the film too far uphill, by a mean 1.6 to 1.9 eV a molecule (47% to 57% of the mean size). Their spread doesn't show this error, and how it's shared among the steps is unknown.", "A random 162 steps were searched again on PET-MAD alone, about three times as hard and from another seed. In rev-vdW-DF2 its top was over 0.1 eV lower (about 14% of a typical barrier) in 24, and that much higher in 11. Only 10 of the lower ones were converged saddles that lead to the products, and those were at most 0.5 eV lower.", "As a test of the program alone, VASP made r²SCAN+rVV10 single points on the same structures for 1099 steps of smaller fragments without spin. Its barriers differed from our DFT code's by a mean 0.004 eV (0.6% of their mean size), and by at most 0.03."], "outcome": "The top is a saddle that was converged on DFT's forces, with a negative curvature along its mode. DFT relaxations from its two sides gave the structures before and after it. Those could stop at 0.05 eV/Å, so either may be a shelf and no true minimum.", "top_above_the_reactants_eV": {"rev-vdW-DF2": 0.37, "r²SCAN+rVV10": 0.38, "optB88-vdW": 0.33, "RPBE": 0.31, "range": "0.07 eV, 20% of their mean size (0.05 eV without RPBE)"}, "reaction_energy_eV": {"rev-vdW-DF2": -0.64, "r²SCAN+rVV10": -0.65, "optB88-vdW": -0.62, "RPBE": -0.91, "range": "0.29 eV, 41% of their mean size (0.03 eV without RPBE)", "signs": "agree"}, "rates": {"about": "By transition-state theory, at kT/h over the highest in free energy of the top and the two sides, with no tunnelling, diffusion or count of equivalent paths. Where two fragments meet, a constant is per site, and is to be multiplied by both coverages. The adsorbate's atoms vibrate harmonically on a rigid slab, with imaginary modes and those under 50 cm⁻¹ raised to that, which understates the entropy of what is loosely bound.", "°C": [200, 300, 400], "forward": {"rev-vdW-DF2_zero_point_change_to_the_top_eV": 0.01, "rev-vdW-DF2_prefactor_over_the_top_at_300_°C_per_s": "2.8e+12", "log10_rate_constant_per_s": {"rev-vdW-DF2": [8.4, 9.1, 9.6], "r²SCAN+rVV10": [8.2, 9.0, 9.5], "optB88-vdW": [8.8, 9.5, 9.9], "RPBE": [9.0, 9.6, 10.0], "range": [0.8, 0.6, 0.5], "range_without_RPBE": [0.6, 0.5, 0.4]}}, "backward": {"rev-vdW-DF2_zero_point_change_to_the_top_eV": -0.01, "rev-vdW-DF2_prefactor_over_the_top_at_300_°C_per_s": "2.6e+12", "log10_rate_constant_per_s": {"rev-vdW-DF2": [1.8, 3.7, 5.0], "r²SCAN+rVV10": [1.5, 3.4, 4.8], "optB88-vdW": [2.4, 4.1, 5.4], "RPBE": [-0.5, 1.8, 3.4], "range": [2.9, 2.3, 2.0], "range_without_RPBE": [0.9, 0.7, 0.6]}}}, "in_rev-vdW-DF2": {"apart": {"Ir(CH3C(O)CC(CH3)O)(CO)2*": "Ir to 5 Ir; C to 2 Ir; O to 1 Ir; C to 1 Ir", "Ir(CO)2*": "Ir to 5 Ir; C to 1 Ir", "CH3C(O)CC(CH3)O*": "O to 1 Ir (×2); C to 1 Ir"}, "along_the_path": {"before": {"eV_against_the_top_on_the_structures_mesh": -0.02, "parting_Ir1–C8_Å": 2.3, "bonded": "Ir to 5 Ir; O to 1 Ir (×2); C to 1 Ir"}, "top": {"eV_against_the_top_on_the_structures_mesh": 0.0, "parting_Ir1–C8_Å": 2.57, "bonded": "Ir to 5 Ir; O to 1 Ir (×2); C to 1 Ir"}, "after": {"eV_against_the_top_on_the_structures_mesh": -0.28, "parting_Ir1–C8_Å": 3.37, "bonded": "Ir to 5 Ir; O to 1 Ir (×2); C to 1 Ir"}}, "at_the_top": {"bonds_to_the_slab_Å": {"Ir1–Ir(s)": [2.68, 2.75, 2.81, 2.86, 2.9], "O7–Ir(s)": [2.09], "C8–Ir(s)": [2.01], "O14–Ir(s)": [2.06]}, "own_bonds_Å": {"C2–C6": 1.5, "C6–O7": 1.28, "C6–C8": 1.45, "C8–C9": 1.45, "C9–C10": 1.5, "C9–O14": 1.28, "Ir1–C15": 1.89, "C15–O16": 1.15, "Ir1–C17": 1.87, "C17–O18": 1.16}, "bader_charge_e": -0.43, "bader_charges_e": {"Ir1": 0.37, "C2": 0.02, "C6": 0.77, "O7": -1.05, "C8": -0.23, "C9": 0.76, "C10": 0.02, "O14": -1.05, "C15": 0.97, "O16": -1.1, "C17": 0.95, "O18": -1.11}, "work_function_eV": {"clean": 5.53, "with_it": 4.74}, "d_band_centre_of_the_bonded_atoms_when_clean_eV": -2.08, "largest_move_of_a_slab_atom_Å": 0.1, "wavenumbers_cm-1": "73i 45 50 63 71 76 89 108 108 118 127 157 169 207 223 257 260 311 376 385 403 447 469 486 495 499 535 577 621 636 833 950 979 989 1001 1002 1212 1287 1339 1343 1347 1390 1413 1420 1436 1442 1963 2007 2948 2952 3016 3020 3056 3057", "structure_Å": "Ir1 0.00 0.00 0.98; C2 -3.20 -0.63 4.06; H3 -3.73 -1.58 4.19; H4 -2.39 -0.59 4.80; H5 -3.88 0.21 4.26; C6 -2.63 -0.58 2.67; O7 -2.57 -1.71 2.08; C8 -2.27 0.65 1.99; C9 -2.22 1.95 2.65; C10 -1.81 2.15 4.08; H11 -2.70 2.27 4.72; H12 -1.21 1.32 4.47; H13 -1.23 3.08 4.15; O14 -2.49 3.04 2.03; C15 0.47 -1.42 2.13; O16 0.81 -2.29 2.81; C17 0.80 1.34 2.02; O18 1.26 2.10 2.76; Ir(s) -0.26 1.23 -1.38; Ir(s) 0.29 -1.48 -1.38; Ir(s) 2.18 0.30 -0.67; Ir(s) -2.59 0.71 0.01; Ir(s) -1.97 -1.93 0.09; Ir(s) -3.04 3.40 0.07"}}, "notes": ["Whatever has over nine atoms other than H is in a wider cell than the rest. Each energy is taken against its own cell's clean slab."], "run_times": ["a search for a fragment's poses with the learned potential PET-MAD (138 atoms): 1,373 s on 16 vCPUs (AMD EPYC).", "a search for a step's saddles with the learned potential PET-MAD (138 atoms): 788 s on 16 vCPUs (AMD EPYC).", "rev-vdW-DF2 search for a saddle and its ends in our DFT code, with the learned potential PET-MAD choosing the steps (138 atoms): 2,006 s on 16 vCPUs (AMD EPYC).", "rev-vdW-DF2 relaxation of a slab in our DFT code (120 atoms): 117 s on 16 vCPUs (AMD EPYC).", "rev-vdW-DF2 single point on a slab in our DFT code, with a search for lower electronic states, 3 runs (120 to 138 atoms): 104 to 730 s each on 16 vCPUs (AMD EPYC, Intel Xeon).", "r²SCAN+rVV10 single point on a slab in our DFT code, with a search for lower electronic states, 2 runs (120 to 138 atoms): 311 to 681 s each on 16 vCPUs (AMD EPYC, Intel Xeon).", "optB88-vdW single point on a slab in our DFT code, with a search for lower electronic states, 2 runs (120 to 138 atoms): 109 to 120 s each on 16 vCPUs (AMD EPYC).", "RPBE single point on a slab in our DFT code, with a search for lower electronic states, 2 runs (120 to 138 atoms): 76 to 119 s each on 16 vCPUs (AMD EPYC, Intel Xeon).", "searches for saddles and their ends with a learned potential, and not DFT (138 atoms): 36 s on one shared H100.", "rev-vdW-DF2 force constants of an adsorbate by finite differences in our DFT code, 3 runs (138 atoms): 1,778 to 3,224 s each on 16 vCPUs (AMD EPYC, Intel Xeon)."]}